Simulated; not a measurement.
{"formula": "Mg4RhIrGe2", "space_group": "P-6m2", "property": "surface energy and work function", "of": {"face": "(1 0 -1 1)", "terminations": ["Mg, with Mg at 0.57 Å, MgGe at 1.13 Å and Ir at 1.70 Å beneath it as cut", "MgGe, with Rh at 0.57 Å beneath it as cut"]}, "method": {"name": "r²SCAN on a slab", "program": "dft", "known_error": "In our r²SCAN tests, work functions were 0.2 eV too low on average and up to 0.7 (37 faces of 16 crystals), and five elements' mean surface energies within 21% of measurement; compounds' are untested."}, "notes": ["The surface stress is rough: in our test on one face of a metal, it went from 0.8 to 1.9 N/m with the mesh and the thickness.", "The cut breaks 17.2 Mg–Ge (2.86 to 2.87 Å), 9.9 Mg–Rh (2.87 to 2.92 Å), 7.4 Mg–Mg (2.86 to 2.94 Å), 4.9 Mg–Ir (2.86 Å), 2.5 Ir–Ge (2.47 Å) and 2.5 Rh–Ge (2.47 Å) bonds per nm², for the two new faces together.", "The slab's two sides differ, so its energy and stress are their means, and any pair of numbers is in the order of the terminations.", "The slab is bare and stoichiometric. A learned potential (PET-OMat) chose its cut and starting positions, from which r²SCAN relaxed it, with its middle held. A reconstruction may have been missed, and no other thickness was tried.", "The values leave out spin–orbit coupling."], "values": {"mean_surface_energy_J_per_m2": 1.31, "work_function_eV": [3.38, 4.04], "mean_tensile_surface_stress_averaged_over_directions_N_per_m": 1.4, "outer_atoms_move_out_from_slab_middle_A": [{"Mg": -0.07}, {"Mg": -0.03, "Ge": -0.06}]}, "structure": {"cell": {"a": 4.271, "c": 8.757}, "sites": [["Mg", "2g", 0, 0, 0.3335], ["Mg", "2h", "1/3", "2/3", 0.1679], ["Rh", "1a", 0, 0, 0], ["Ir", "1d", "1/3", "2/3", 0.5], ["Ge", "1e", "2/3", "1/3", 0], ["Ge", "1f", "2/3", "1/3", 0.5]], "relaxed_in": "r²SCAN", "starting_structure": "a calculated one from the Open Quantum Materials Database", "slab": {"atoms": 24, "thickness_A": 10.2, "surface_cell": {"a": 4.27, "b": 9.74, "gamma": 77.3}}}, "ground_state": {"method": "r²SCAN", "program": "dft", "energy_above_hull_meV_per_atom": 1, "magnetic_order": "none"}, "notes_on_the_results": {"notes": ["Another cut of this face gives 1.3 J/m², as the mean of its two sides."]}, "run_times": {"this_property": ["The learned potential PET-OMat, first guess at the structure, which DFT may not use (8 atoms): 8 s on 4 vCPUs (AMD EPYC).", "The learned potential PET-OMat, screening and relaxations of candidate slabs, 3 runs (at most 112 atoms): from 44 s (1 face) to 6.3 min (13 faces) on 16 vCPUs (AMD EPYC), summing to 8.1 min.", "r²SCAN relaxation in a fixed cell, 5 runs (cell with vacuum): from 20 s (16 atoms, 81 k-points, 4 steps) to 3.0 min (48 atoms, 20 k-points, 6 steps) on 16 vCPUs, summing to 5.6 min.", "r²SCAN single point, 6 runs: from 8 s (16 atoms, 169 k-points, cell with vacuum) to 84 s (48 atoms, 42 k-points, cell with vacuum) on 16 vCPUs, summing to 4.6 min.", "r²SCAN single point, 3 runs (8 atoms): from 42 s (1,352 k-points) to 4.2 min (1,560 k-points) on 4 vCPUs (Intel Xeon), summing to 7.2 min.", "Together these used 5.4 vCPU-hours.", "These runs were for 5 cuts of its faces together."]}}